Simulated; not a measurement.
{"formula": "Ba2YGaTe5", "space_group": "Cmc2_1", "property": "relaxed structure and ground state", "method": {"name": "r²SCAN", "program": "dft", "spin_orbit_shift_from": {"band gap": "r²SCAN+SOC", "formation energy": "r²SCAN+SOC"}, "in_general": "The crystal is relaxed with density functional theory in a plane-wave PAW code, using r²SCAN, a meta-GGA functional, with spin. DFT starts from a learned potential's guess (PET-MAD or PET-OMat) where that lies near the starting structure, and from the starting structure too where the guess goes far. A few collinear magnetic orders are tried wherever a moment survives, and the relaxation keeps the starting symmetry unless such an order lowers it. All this is at 0 K, for perfectly ordered crystals, without zero-point energy, spin–orbit coupling, a Hubbard U or long-range dispersion forces."}, "values": {"volume_Å3_per_atom": 36.34, "density_g_per_cm3": 5.44, "formation_energy_eV_per_atom": -1.555, "cohesive_energy_eV_per_atom": 4.04, "band_gap_eV": 0.78, "least_direct_gap_eV": 0.78, "formation_energy_with_spin_orbit_eV_per_atom": -1.547, "band_gap_with_spin_orbit_eV": 0.54, "magnetic_order": "none"}, "structure": {"cell": {"a": 4.487, "b": 20.423, "c": 14.277}, "sites": [["Ba", "4a", 0, 0.122, 0], ["Ba", "4a", 0, 0.1262, 0.361], ["Y", "4a", 0, 0.2041, 0.6611], ["Ga", "4a", 0, 0.4391, 0.2602], ["Te", "4a", 0, 0.0456, 0.6533], ["Te", "4a", 0, 0.2966, 0.0168], ["Te", "4a", 0, 0.3129, 0.3147], ["Te", "4a", 0, 0.3505, 0.6793], ["Te", "4a", 0, 0.4995, 0.9181]], "relaxed_in": "r²SCAN", "starting_structure": "a measured one from the Crystallography Open Database", "before_relaxation": {"space_group": "Cmc2_1", "cell": {"a": 4.441, "b": 20.035, "c": 14.053}, "sites": [["Ba", "4a", 0, 0.1209, 0], ["Ba", "4a", 0, 0.1275, 0.3618], ["Y", "4a", 0, 0.2049, 0.6622], ["Ga", "4a", 0, 0.4413, 0.2583], ["Te", "4a", 0, 0.0449, 0.6501], ["Te", "4a", 0, 0.296, 0.0171], ["Te", "4a", 0, 0.3128, 0.3164], ["Te", "4a", 0, 0.3527, 0.6797], ["Te", "4a", 0, 0.4982, 0.919]]}}, "measured": ["Measured at 153 K: a = 4.441 Å, b = 20.035 Å and c = 14.053 Å (Yin et al., Inorganic Chemistry, 2012; COD 4330899). The relaxed volume is 4.6% larger. In the measured cell, the relaxed fractional coordinates put every atom within 0.06 Å of its measured place."], "notes_on_the_results": {"notes": ["Relaxed Ba₂YGaTe₅: space group Cmc2_1, 18 atoms in the primitive cell, 36.34 Å³ per atom, 5.44 g/cm³", "Neighbours: Ba1 has 8 Te at 3.45 to 4.06 Å. Ba2 has 7 Te at 3.46 to 3.87 Å [2 more Te at 4.49 to 4.60 Å]. Y has 6 Te at 3.00 to 3.24 Å [YTe₆ octahedron, angles 85 to 95°]. Ga has 4 Te (1 at 2.58, 1 at 2.69 and 2 at 2.73 Å) [GaTe₄ tetrahedron, angles 102 to 116°]. Te1 has 2 Ga at 2.73 Å (110° apart), 1 Y at 3.24 Å and 1 Ba at 4.06 Å. Te2 has 2 Y at 3.05 Å (95° apart) and 3 Ba (2 at 3.53 and 1 at 3.58 Å). Te3 has 1 Ga at 2.69 Å, 2 Y at 3.16 Å and 3 Ba (2 at 3.71 and 1 at 3.87 Å). Te4 has 1 Y at 3.00 Å and 4 Ba (2 at 3.45 and 2 at 3.46 Å). Te5 has 1 Ga at 2.58 Å and 4 Ba (2 at 3.51 and 2 at 3.56 Å). The shortest Y–Ga distance is 3.95 Å.", "Formation energy: −1.555 eV per atom, from bcc Ba (space group Im-3m), hcp Y (space group P6_3/mmc, ferromagnetic in r²SCAN, unlike the real metal; the moments lower it by about 40 meV per atom), α-Ga (space group Cmce) and trigonal Te (space group P3_121).", "Magnetism: no moments survive from a start with parallel spins.", "Band gap (r²SCAN): 0.78 eV, direct, at Γ.", "Band gap in r²SCAN, with spin–orbit coupling: 0.54 eV, against 0.78 eV without it. With it the gap is direct, or nearly so.", "In r²SCAN the coupling raises the formation energy by 0.008 eV per atom, to −1.547."]}, "run_times": {"this_calculation": ["r²SCAN single point, 2 runs (18 atoms, 20 k-points): 55 s and 77 s (spin-polarised) on 4 vCPUs (Intel Xeon).", "r²SCAN single point (18 atoms, 80 k-points): 26 s on 16 vCPUs (AMD EPYC).", "r²SCAN relaxation, 2 runs (18 atoms): 30 s (40 k-points, 7 steps) and 33 s (81 k-points, 2 steps) on 16 vCPUs.", "r²SCAN single point with band energies, 2 runs (18 atoms, 40 k-points): 12 s (bands at 16 k-points) and 30 s (bands at 66 k-points) on 16 vCPUs (AMD EPYC).", "r²SCAN+SOC single point with band energies, 2 runs (18 atoms, 20 k-points): 38 s (bands at 8 k-points) and 72 s (with a search for the band edges over many further k-points) on 16 vCPUs (AMD EPYC).", "Together these used 73 vCPU-minutes."]}}